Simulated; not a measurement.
{"formula": "Eu2Mo3O12", "space_group": "C2/c", "property": "refractive index and optical absorption", "method": {"name": "r²SCAN by independent particles, moved to HSE06's gap, without excitons, local fields, phonons or spin–orbit coupling", "program": "dft", "known_error": "We have no test on magnets, and in our tests on 54 other crystals with direct gaps over 1.2 eV, it missed the refractive index measured below the gap by 3% on average."}, "notes": ["Spin–orbit coupling, which is left out, splits a partly filled f shell, and may change the gap and this spectrum markedly.", "The onsets share the error of HSE06's gap. We have no test on trivalent europium, whose empty 4f level may set the gap, and in our tests on three chalcogenides of divalent europium, whose gaps start from 4f levels, HSE06 was 1 to 1.5 eV narrower than the measured gap.", "Coordinates of k are in the reciprocal axes of the conventional cell.", "The remaining notes are on the crystal's structure and ground state.", "r²SCAN puts Eu's filled 4f levels too high, which narrows the gap of a compound of divalent Eu or closes it, and its volume can be 5% too small. It also binds trivalent Eu too weakly, by about 0.6 eV for each Eu atom beyond its usual error, in our test against measurement.", "Beside the open 4f shell of trivalent Ce, Eu or Yb, the gap in r²SCAN usually opens at the 4f levels, and was 4 to 8 times too narrow in our tests on five oxides.", "r²SCAN can choose the wrong magnetic order, or give one to a crystal that really has none."], "caution": "Some of these results are doubtful; see the notes after them.", "structure": {"cell": {"a": 7.437, "b": 11.438, "c": 11.746, "beta": 108.61}, "sites": [["Eu", "8f", 0.1704, 0.1261, 0.0886], ["Mo", "4e", 0, 0.8762, 0.25], ["Mo", "8f", 0.1628, 0.3755, 0.5748], ["O", "8f", 0.0131, 0.0436, 0.8853], ["O", "8f", 0.0562, 0.291, 0.9545], ["O", "8f", 0.1243, 0.2032, 0.4013], ["O", "8f", 0.1471, 0.4741, 0.457], ["O", "8f", 0.2021, 0.45, 0.7119], ["O", "8f", 0.1993, 0.2136, 0.7807]], "relaxed_in": "r²SCAN", "starting_structure": "a measured one from the Crystallography Open Database"}, "values": {"refractive_index_at_long_wavelengths": 2.05, "electronic_permittivity": 4.2, "refractive_index_at_589_nm": 2.11, "refractive_index_at_589_nm_by_polarisation": {"along b": 2.08, "at 33° from c": 2.12, "at 15° from a": 2.15}, "birefringence_at_long_wavelengths": 0.059, "birefringence_at_589_nm": 0.07, "abbe_number": 17, "onset_of_direct_absorption_at_1_per_μm_eV": 3.14, "onset_above_band_gap_eV": 0.01, "onset_of_direct_absorption_at_10_per_μm_eV": 3.2, "direct_absorption_at_589_nm_per_μm": 0, "efficiency_of_an_ideal_solar_cell_0.5_μm_thick_by_direct_absorption_percent": 3.2}, "ground_state": {"method": "r²SCAN", "program": "dft", "energy_above_hull_meV_per_atom": 0, "magnetic_order": "ferromagnetic", "kind_of_order_is_decided_in_this_method": false}, "notes_on_the_results": {"notes": ["Every transition is moved up by 2.54 eV, which makes the least direct gap 3.13 eV, as in HSE06. That is also its band gap.", "The transition across r²SCAN's least direct gap, at the zone-boundary point k = (0.5, 0.5, −0.5), is forbidden or nearly so: its Kane energy 2|p|²/m is under 0.01 eV. No transition at that point up to 3.0 eV higher has a mean Kane energy of 1 eV. But absorption is strong just above that gap, so the transition across the least direct gap doesn't describe the edge.", "The polarisations' onsets lie close together: their spread, from where one reaches 1 per μm to where all do, is 0.02 eV.", "Up to 10 eV, the mean ε₂, smoothed by 0.1 eV, has peaks of 2.0 at 3.3 eV and 6.8 at 7.3 eV.", "Sunlight (AM1.5G) offers 1.3 mA/cm² above the band gap of 3.13 eV, of which a film 500 nm thick on a mirror, with no reflection at its front, absorbs 1.2. With only the radiative loss of a perfect absorber with that gap, a film's efficiency would be 3.2%. That is as uncertain as the absorption near the edge.", "The shift exceeds the gap that it corrects, so the strength of the absorption near the edge is uncertain. Where that absorption is strong, the index is uncertain too, even at long wavelengths. In a magnet one shift for all transitions is crude, and those within an ion's own shell, which colour many such crystals, are missing. r²SCAN misplaces the f levels of Eu, so the transitions from or to them are unreliable.", "The remaining notes are on the crystal's structure and ground state.", "Its Eu has a moment of about 6 μB, which marks it as trivalent, or nearly so. The real trivalent ion has no moment in its ground state, since its orbital moment, which is left out here, cancels its spin. r²SCAN also puts its one empty majority-spin 4f level at or just above the Fermi level, which closes any real gap or makes it far too narrow.", "The magnetic order is undecided, since the lowest states are too close to rank with confidence."]}, "run_times": {"this_property": ["HSE06 single point with band energies (34 atoms, 18 k-points, bands at 5 k-points, spin-polarised): 1.8 min on 16 vCPUs (AMD EPYC).", "r²SCAN single point with independent-particle optics (34 atoms, 96 k-points, 48-point k-mesh for the optics, 340 bands, k·p interpolation between the k-points, spin-polarised): 2.8 min on 16 vCPUs (AMD EPYC).", "r²SCAN single point with independent-particle optics, with its SCF unconverged (34 atoms, 96 k-points, 1 k-point for the optics, 122 empty bands, spin-polarised): 6.0 min on 16 vCPUs (AMD EPYC).", "r²SCAN single point with independent-particle optics (34 atoms, 96 k-points, 1 k-point for the optics, 122 empty bands, spin-polarised): 5.2 min on 32 vCPUs (AMD EPYC).", "Together these used 5.6 vCPU-hours."]}}